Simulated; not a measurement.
{"formula": "Sm3AlC", "space_group": "Pm-3m", "property": "Seebeck coefficient against doping and temperature", "of": {"carriers": "holes"}, "method": {"name": "Boltzmann equation at a constant relaxation time, on HSE06's bands without spin–orbit coupling", "program": "Our DFT code and BoltzTraP2 26.3.1", "known_error": "In our tests on five undoped semimetals at 300 K, it had the wrong sign in two, and missed the measured coefficients by 8 to 79 μV/K, while it gave another, Fe₂VAl, a false gap of about 1 eV. In later tests with our DFT code on ScAs and WSi₂, whose bands overlap by over 1 eV, it had the right signs, and missed their small coefficients by up to 7 μV/K. Our only test on a doped crystal whose bands overlap by over 0.1 eV in r²SCAN was Cu₃SbSe₄, which is really a semiconductor, and there it missed measured coefficients by up to 370 μV/K. Those tests were with spin–orbit coupling. Our tests had bands that were fitted to HSE06's levels at fewer k-points."}, "notes": ["Each mass is that of one parabolic band with as many holes and the same conductivity or Seebeck coefficient. Those are of the holes alone, and count the undoped crystal's own among them.", "While one sign of carrier conducts, the coefficient depends on how the relaxation time changes with energy, and not on its length. The second set of values has scattering in proportion to the density of states, which in doped crystals missed measurements by more, nearly always falling short, and sometimes had the wrong sign. Among undoped semimetals it had the measured sign in CoSi, NbP, NbAs, TaAs and ScAs, but on r²SCAN's bands not in Fe₂VAl.", "Doping only moves the Fermi level in the static crystal's bands, which is crude at 10²¹ per cm³. Phonon drag and polarons are left out, and whether the crystal can be so doped or so heated isn't calculated.", "The remaining notes are on the crystal's structure and ground state.", "Sm is calculated as trivalent, with its 4f electrons held in the core, so their moment and levels are left out. Its PAW file is pslibrary's, regenerated with an added f projector that was set by agreement with VASP."], "caution": "Some of these results are doubtful; see the notes after them.", "structure": {"cell": {"a": 5.013}, "sites": [["Sm", "3c", 0, 0.5, 0.5], ["Al", "1a", 0, 0, 0], ["C", "1b", 0.5, 0.5, 0.5]], "relaxed_in": "r²SCAN", "starting_structure": "a calculated one from the Materials Project"}, "values": {"net_doping_per_cm3": [1e+18, 1e+19, 1e+20, 1e+21], "seebeck_coefficient_microvolt_per_K": {"300 K": [4, 7, 35, 71], "600 K": [21, 23, 44, 112], "900 K": [26, 27, 40, 115]}, "seebeck_coefficient_with_scattering_by_density_of_states_microvolt_per_K": {"300 K": [13, 16, 35, 19], "600 K": [-18, -17, -6, 26], "900 K": [-40, -39, -34, 5]}, "conductivity_over_relaxation_time_1e18_per_ohm_m_s": {"300 K": [12, 12, 12, 43], "600 K": [20, 20, 21, 42], "900 K": [31, 31, 31, 44]}, "undoped_seebeck_coefficient_microvolt_per_K": {"300 K": 3, "600 K": 20, "900 K": 25}, "undoped_seebeck_coefficient_with_scattering_by_density_of_states_microvolt_per_K": {"300 K": 13, "600 K": -18, "900 K": -40}, "undoped_conductivity_over_relaxation_time_1e18_per_ohm_m_s": {"300 K": 12, "600 K": 20, "900 K": 31}, "undoped_carriers_of_each_sign_per_cm3": {"300 K": 1.2e+20, "600 K": 2.4e+20, "900 K": 4.1e+20}, "fermi_level_below_the_valence_band_top_eV": {"300 K": [0.01, 0.01, 0.03, 0.16], "600 K": [0.01, 0.01, 0.02, 0.13], "900 K": [-0.01, 0.0, 0.01, 0.1]}, "conductivity_mass_in_electron_masses": {"300 K": [0.55, 0.55, 0.57, 0.66], "600 K": [0.65, 0.65, 0.65, 0.72], "900 K": [0.76, 0.76, 0.77, 0.83]}, "seebeck_mass_in_electron_masses": {"300 K": [1.7, 1.7, 1.7, 2.5], "600 K": [2.1, 2.1, 2.1, 2.5], "900 K": [2.5, 2.5, 2.5, 2.7]}, "highest_power_factor_over_relaxation_time_1e10_W_per_m_K2_s": {"300 K": 22, "600 K": 52, "900 K": 58}, "doping_at_that_power_factor_per_cm3": {"300 K": 1e+21, "600 K": 1e+21, "900 K": 1e+21}, "seebeck_coefficient_at_that_power_factor_microvolt_per_K": {"300 K": 71, "600 K": 112, "900 K": 115}, "overlap_of_these_bands_eV": 0.06}, "ground_state": {"method": "r²SCAN", "program": "our DFT code", "energy_above_hull_meV_per_atom": 0, "magnetic_order_without_4f_moments": "none"}, "notes_on_the_results": {"notes": ["HSE06's levels were calculated at every k-point. A rough fit to them, from r²SCAN's bands, served only to choose the first of those k-points.", "The bands have an overlap of 0.06 eV, against an overlap of 0.18 eV in r²SCAN. A narrow gap or an overlap can change much with the method, and these results with it. The 4f electrons of Sm are held in the core. That leaves out their moments, which would scatter the carriers, and their levels, which may lie in the gap and trap them.", "Within 0.3 eV of their top, the valence bands have maxima at a point near k = (0.15, 0, 0) (one valley) and at R (one valley, shared by 3 bands, 0.09 eV lower). Here k is in the reciprocal axes of the conventional cell. Valleys with a barrier of under 15 meV between them count as one. Where two bands cross, the interpolation can make the crossing look like a valley.", "These bands leave out spin–orbit coupling, which our DFT code can't give with the PAW files that we made to hold 4f in the core. It would change the coefficient wherever it splits or moves a band's edge. In VASP's r²SCAN, the bands have an overlap of 0.24 eV with it, and an overlap of 0.21 eV without.", "The sums count the calculated bands' states within 1.2 eV of the band edges, with BoltzTraP2's limit on the Fermi function's argument (fd._FD_XMAX) set to 60. For the second set, our script finds the mean squared velocity at each energy in bins of 0.005 meV, on up to eight randomly shifted k-meshes.", "BoltzTraP2 interpolated the bands from 191 k-points that symmetry leaves distinct, and misses further points near the edges by about 4 meV. As a check, the sums were repeated with those further points in the interpolation, and on a coarser mesh of the interpolated bands, each time with other random shifts. That changes the given tables of Seebeck coefficients and conductivities by 2% or less, with a coefficient's size taken as at least 86 μV/K and at most 500.", "If the real crystal has a gap, even HSE06 may leave it too narrow or closed, since the structure was relaxed without one, which can move the bonds that set it.", "The undoped crystal's own electrons and holes change the coefficient by 10 μV/K or more up to 10²⁰ per cm³ at 300 K, up to 10²¹ at 600 K and up to 10²¹ at 900 K, and the second set's often at heavier doping and lower temperature too. Those values hang on the overlap, and on giving electrons and holes the same relaxation time.", "The undoped values hang on the overlap, and the coefficient above all on the assumption that electrons and holes have the same relaxation time. At 600 and 900 K the two sets disagree even in its sign, so the bands alone don't settle it.", "The highest power factor is sought among the dopings of 10¹⁷ to 10²¹ per cm³ that give the coefficient the carriers' own sign, and leave the Fermi level within 0.5 eV of the overlap. At 300, 600 and 900 K it is still rising at one of those limits. At 300 K its coefficient is under 100 μV/K in size, so the carriers' own conduction of heat would leave a poor thermoelectric."]}, "run_times": {"this_property": ["Our DFT code, r²SCAN single point with band energies, 7 runs (5 atoms, 500 k-points): from 7 s (bands at 28 k-points) to 10 s (bands at 140 k-points) on 4 vCPUs (AMD EPYC), summing to 59 s.", "Gaussian-process model of a hybrid's correction to the bands, 5 runs: 3 s each on 4 vCPUs (AMD EPYC), summing to 15 s.", "Our DFT code, HSE06 single point with band energies, 6 runs (5 atoms, 54 k-points, light settings): from 82 s (bands at 20 k-points) to 29 min (bands at 335 k-points) on 16 vCPUs, summing to 43 min.", "BoltzTraP2, band interpolation and Boltzmann transport, 3 runs (5 atoms, 8 bands): from 22 s to 57 s (both of those: 191 irreducible k-points) on 4 vCPUs (AMD EPYC), summing to 1.8 min.", "BoltzTraP2, band interpolation and search for valleys (5 atoms, 8 bands, 191 irreducible k-points): 16 s on 4 vCPUs (AMD EPYC).", "Together these used 12 vCPU-hours."]}}